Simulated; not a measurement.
{"formula": "Na2Ni(CO3)(PO4)", "space_group": "P1", "property": "magnetic ground state among collinear orders", "method": {"name": "r²SCAN+U (U = 2.4 eV on Ni)", "program": "dft", "known_error": "On oxides and halides with a U in our tests, it told rightly whether a magnet has a net moment or is an antiferromagnet in 158 of 184, missed measured ordered moments by 0.3 μB on average, and gave an order to 10 of 11 that really have none. Its competing phases and elements may have used any of our builds. Put on one zero, their energies agreed within 0.13 meV per atom in nine of ten, but about one magnetic run in fifty ended in another state."}, "notes": ["The moments are spins alone, and a site's is that within a sphere whose radius is about 0.4 of its atom's shortest bond.", "A label such as Ni1 counts that element's sites, in the structure's order.", "The polarisation is averaged over about 0.1 eV."], "caution": "Some of these results are doubtful; see the notes after them.", "structure": {"cell": {"a": 5.024, "b": 6.431, "c": 8.85, "alpha": 88.52, "beta": 88.99, "gamma": 89.69}, "sites": [["Na", "1a", 0, 0, 0], ["Na", "1a", 0.0017, 0.4696, 0.993], ["Na", "1a", 0.0312, 0.6977, 0.3422], ["Na", "1a", 0.4852, 0.9746, 0.5122], ["Ni", "1a", 0.024, 0.248, 0.5973], ["Ni", "1a", 0.4681, 0.7395, 0.9045], ["C", "1a", 0.5307, 0.7374, 0.1813], ["C", "1a", 0.9512, 0.2406, 0.33], ["P", "1a", 0.5325, 0.2381, 0.826], ["P", "1a", 0.9484, 0.7437, 0.6771], ["O", "1a", 0.0154, 0.5551, 0.5822], ["O", "1a", 0.0197, 0.93, 0.5704], ["O", "1a", 0.0925, 0.7461, 0.8275], ["O", "1a", 0.1805, 0.2506, 0.3957], ["O", "1a", 0.3064, 0.7315, 0.1085], ["O", "1a", 0.3834, 0.2306, 0.6785], ["O", "1a", 0.4628, 0.4285, 0.9212], ["O", "1a", 0.4696, 0.0482, 0.9315], ["O", "1a", 0.5316, 0.7503, 0.3219], ["O", "1a", 0.6443, 0.7554, 0.7134], ["O", "1a", 0.7417, 0.729, 0.0975], ["O", "1a", 0.7576, 0.2453, 0.4268], ["O", "1a", 0.8393, 0.237, 0.7925], ["O", "1a", 0.9296, 0.2325, 0.1906]], "relaxed_in": "r²SCAN+U (U = 2.4 eV on Ni)", "starting_structure": "a calculated one from the Alexandria database"}, "values": {"magnetic_order": "ferromagnetic", "kind_of_order_is_decided_in_this_method": false, "net_moment_μB_per_formula_unit": 1.0, "magnetisation_T": 0.082, "site_moments_μB": {"Ni1": 1.29, "Ni2": 1.35, "O4": -0.14, "O5": -0.05, "O7": -0.04, "O8": -0.05, "O10": -0.06, "O12": -0.11, "O13": -0.03, "O14": -0.06}, "spin_polarisation_at_fermi_level_percent": 100, "whole_band_gap_of_the_insulating_spin_eV": 3.26, "list_of_orders": [{"order": "parallel spins", "energy_meV_per_magnetic_atom": 0}, {"order": "spins opposed in none of the Ni1–Ni2 pairs at 4.77 Å, none of the Ni1–Ni1 pairs at 5.02 Å and all of the Ni1–Ni2 pairs at 7.15 Å", "energy_meV_per_magnetic_atom": 0.1}, {"order": "spins opposed in all of the Ni1–Ni2 pairs at 4.77 Å, none of the Ni1–Ni1 pairs at 5.02 Å and all of the Ni1–Ni2 pairs at 7.15 Å", "energy_meV_per_magnetic_atom": 0.3}]}, "ground_state": {"method": "r²SCAN+U", "program": "dft", "energy_above_hull_meV_per_atom": 59}, "notes_on_the_results": {"notes": ["By their coarse meshes of k-points, the list's energies can be several meV off.", "Another structure of this formula, one from the Materials Project in space group P2_1/m, lies 22 meV per atom below the crystal.", "The magnetic order is undecided, since the lowest states are too close to rank with confidence. One of them has a net moment of 0.4 μB per formula unit, and the values are for another.", "This is the lowest state found from 20 collinear starts. The list's distances and energies, per Ni, are from rougher runs with fewer k-points, on the structure relaxed from parallel spins. The list leaves out further states, from +0.3 up.", "The electrons with a U may settle in several states, and this is the lowest that a search found in this cell.", "The ground state's Fermi level lies about 0.5 eV below a gap of about 2.3 eV, with 2 holes between them for every 24 atoms. It is a half-metal, with its gap in the minority spin.", "The crystal comes out as a metal with its U, which suits insulators: a U favours moments, and an order of charges or orbitals that would open a gap can be missed."]}}